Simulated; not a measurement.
{"formula": "GeSe2", "space_group": "P2_1/c", "property": "point defect", "of": {"defect": "As on Ge's site", "site": ["Ge", "4e", 0.1592, 0.5005, 0.2994]}, "method": {"name": "HSE06 supercell at one k-point, with the atoms relaxed from where r²SCAN+rVV10 left them after a search in PBEsol, and corrected for its size, with r²SCAN+rVV10's changes of energy in a larger supercell of 192 atoms", "program": "VASP 6.6.1, with our DFT code for the band gap and the permittivities, and pydefect 0.10.1 for the correction", "known_error": "Twenty donors' levels were 0.13 eV from measured ones on average, but the eight deeper than 0.1 eV were 0.3 off and the worst 1.2; those tests had no larger supercell and no relaxation in the hybrid."}, "notes": ["Only the nearest neighbours are listed, so longer bonds may be left out. An element's sites are numbered in the order in which the structure lists them.", "The remaining notes are on the crystal's structure and ground state.", "A real form can lie above another if it is made at high pressure or temperature. DFT can also misrank two forms, as r²SCAN puts rutile above anatase, and hcp Co above bcc.", "The gap in r²SCAN+rVV10 is typically 20 to 30% too narrow, by our tests."], "caution": "Some of these results are doubtful; see the notes after them.", "values": {"host_band_gap_eV": 2.52, "stable_charges": [1, 0, -1], "transition_levels": [{"charges": "+1/0", "above_valence_band_eV": 1.19, "below_conduction_band_eV": 1.33}, {"charges": "0/-1", "above_valence_band_eV": 1.64, "below_conduction_band_eV": 0.88}], "capture_of_a_carrier": {"charge_before": 1, "captures": "electron", "zero_phonon_line_eV": 1.33, "relaxation_energy_eV": 0.61, "mean_phonon_energy_meV": 23, "huang_rhys_factor": 26.2, "classical_barrier_to_nonradiative_capture_eV": 0.21, "emission_peak_if_radiative_eV": 0.72, "emission_width_at_300_K_eV": 0.43}}, "structure": {"cell": {"a": 7.035, "b": 16.937, "c": 11.844, "beta": 90.84}, "sites": [["Ge", "4e", 0.1708, 0.1492, 0.2772], ["Ge", "4e", 0.1592, 0.5005, 0.2994], ["Ge", "4e", 0.342, 0.1537, 0.7216], ["Ge", "4e", 0.326, 0.6903, 0.2269], ["Se", "4e", 0.0824, 0.6605, 0.0948], ["Se", "4e", 0.1585, 0.2449, 0.1334], ["Se", "4e", 0.174, 0.0223, 0.1927], ["Se", "4e", 0.2296, 0.116, 0.9019], ["Se", "4e", 0.2774, 0.0358, 0.6195], ["Se", "4e", 0.326, 0.6775, 0.791], ["Se", "4e", 0.3278, 0.6071, 0.3863], ["Se", "4e", 0.4259, 0.1705, 0.4034]], "relaxed_in": "r²SCAN+rVV10", "starting_structure": "a calculated one from the Materials Project"}, "ground_state": {"method": "r²SCAN+rVV10", "program": "our DFT code", "energy_above_hull_meV_per_atom": 9, "magnetic_order": "none"}, "notes_on_the_results": {"notes": ["Charges from +1 to −1 were calculated, in a supercell of 96 atoms whose images lie 13.7 Å apart. There, at one mean-value k-point, away from Γ, VASP relaxed 40 defect structures with PBEsol, and then, with r²SCAN+rVV10, the best at each charge that the defect held. A relaxation stops, often at its first step in the second functional, once it is predicted to gain under 4 meV more in the first or 8 meV in the second, and that gain is counted. One that runs out of steps may have up to 50 meV left. The size correction (after Kumagai and Oba) uses a static permittivity of 5.4 to 9.5 by axis. Each of three sites of Ge had its own search through the charges. The numbers here are for the site Ge2, on which the defect costs least in r²SCAN+rVV10, to within 0.05 eV, at a charge of 0. Of the four sites that Ge has, only three were calculated.", "VASP then relaxed the perfect cell and three of the defect's structures in HSE06, on the same lattice but without dispersion forces. The perfect cell's atoms moved by up to 0.03 Å, which gained 0.13 eV, and the defect's structures were given the same moves beforehand. The valence-band top is the perfect cell's highest level, moved by r²SCAN's step from its k-point to the true top. The gap of 2.52 eV is HSE06's by our DFT code on r²SCAN's structure, plus the 0.08 eV by which relaxing widened it at the cell's k-point.", "With r²SCAN+rVV10, VASP also relaxed the states that are stable or nearly so in a larger supercell, of 192 atoms whose images lie 18.3 Å apart, and corrected them likewise. That changed their energies by −0.01 eV at +1, −0.01 eV at 0 and −0.01 eV at −1. HSE06 wasn't run in that cell, and its energies at those charges are given the same changes.", "As the Fermi level rises through the gap, the defect's charge goes from +1 to 0, then −1. (+1/0) lies 1.19 eV above the valence-band top and 1.33 eV below the conduction-band bottom. (0/−1) lies 1.64 eV above the valence-band top and 0.88 eV below the conduction-band bottom.", "Counting from the valence-band top, the study from r²SCAN+rVV10's energies, in HSE06's gap of 2.44 eV on r²SCAN's structure, has (+1/0) at 0.96 eV; (0/−1) at 1.45 eV.", "At a charge of +1, it has 4 Se at 2.35 Å, where Ge had 4 Se at 2.36 Å. At a charge of 0, with one unpaired electron and 76% of the atoms' spin on three Se, it has 4 Se at 2.38 to 2.53 Å, where Ge had 4 Se at 2.36 Å. At a charge of −1, it has 4 Se at 2.42 to 2.69 Å, where Ge had 4 Se at 2.36 Å, and lies 0.3 Å off the site.", "The defect's own relaxation in HSE06 gained 0.03 eV at +1, 0.03 eV at 0 and 0.03 eV at −1.", "At a charge of +1 the defect can capture an electron from the conduction-band bottom, which frees 1.33 eV. The atoms then move, by 7.5 amu^½ Å in mass-weighted distance, and give 0.61 eV to phonons, so the emission peaks at 0.72 eV. Of that relaxation, 0.05 eV is the correction for the cell's size, mostly for the ions' polarisation beyond it. The motion and its forces are only those within the cell. By the forces that set off that motion, the phonons' mean energy is 23 meV, and so the Huang–Rhys factor is 26. That makes the band 0.28 eV wide at half its height in the cold, and 0.43 eV at 300 K. The two states' parabolas cross 0.21 eV up, which is the classical barrier to capture without light. Any error in HSE06's gap passes into these energies. Stiff modes rule the phonons' mean energy, so the Huang–Rhys factor is a lower bound. In our one test, HSE06 put the emission of C in GaN 0.6 eV too low.", "The levels on the other sites are only for information, and are from r²SCAN+rVV10's energies in the first supercell, counted from HSE06's valence-band top. On Ge1 it costs 0.20 eV more in mid-gap, and has (+1/0) at 1.11 eV; (0/−1) at 1.29 eV. On Ge4 it costs 0.14 eV more in mid-gap, and has (+1/0) at 1.01 eV; (0/−1) at 1.24 eV.", "HSE06 often makes so wide a gap too narrow, by a few tenths of an eV or, in the widest, by over 2 eV, so levels may lie further from one edge or both than is given, and one just inside the true gap may be missed.", "The remaining notes are on the crystal's structure and ground state.", "The crystal lies 9 meV per atom above another structure of this formula, one from the Materials Project in space group I-42d, whose strongest bonds, judged by their lengths, form a three-dimensional network."]}, "run_times": {"this_property": ["Our DFT code, r²SCAN single point (48 atoms, 8 k-points): 43 s on 4 vCPUs (AMD EPYC 9R45).", "Our DFT code, r²SCAN single point (48 atoms, 36 k-points): 36 s on 16 vCPUs (AMD EPYC).", "Our DFT code, r²SCAN single point with band energies, 4 runs (48 atoms): from 37 s (8 k-points, bands at 10 k-points) to 62 s (8 k-points, bands at 27 k-points) on 16 vCPUs (Intel Xeon), summing to 3.1 min.", "Our DFT code, HSE06 single point with band energies (48 atoms, 4 k-points, bands at 2 k-points): 50 min on 32 vCPUs (AMD EPYC).", "Our DFT code, r²SCAN DFPT Γ-point phonons, permittivity and Born charges with their ground state (48 atoms, 12 k-points, 30-point k-mesh for the density and further k-points of its own for the field's response): 30 min on 16 vCPUs (Intel Xeon).", "pydefect, finite-size charge corrections, 50 runs: 2 to 6 s each on 4 vCPUs, summing to 2.2 min.", "Its runs, timed or not, include those on the perfect crystal, and the semilocal search for the defect's structures."]}}